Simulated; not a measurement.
{"formula": "TbNi(SO4)(OH)3", "space_group": "Pnma", "property": "electric field gradients and quadrupole couplings", "method": {"name": "r²SCAN+U (U = 2.4 eV on Ni)", "program": "our DFT code", "known_error": "In our tests on 74 crystals, none a known magnet or with a U, 83 quadrupole couplings lay typically 10% from the measured ones, but small ones can be far off, and in four salts with nearly degenerate d orbitals Fe's Mössbauer splittings were mostly 1.6 to 3 times too large."}, "notes": ["The gradients are for atoms at rest. Vzz is the tensor's principal value of largest size. A coupling is the size of eQVzz/h, for the isotope's tabulated quadrupole moment Q (Stone, IAEA, INDC(NDS)-0833, 2021). A site's number counts its element's sites in the structure's order.", "The gradient at Ni is less sure than the known error says. In our repeats of gradients over 0.3 × 10²¹ V/m² that passed our other checks, our DFT code's and VASP's sizes differed by over a quarter at 17 of 48 sites of Ni and 12 of 44 of Ir, against 4% of all others.", "The gradients are those of the magnetic state, whose order, uneven filling of the orbitals or slight distortion can give a site a gradient or an asymmetry that the structure's symmetry forbids. Where it makes a site's atoms differ, the largest is given. An NQR line leaves out the hyperfine field of that order, which would split it.", "Our tests had no ²H. Where water or a CH₃, NH₃ or NH₄ group turns, a measured coupling is an average, and can be far smaller.", "Any hyperfine field from the 4f moments of Tb is left out.", "The remaining notes are on the crystal's structure and ground state.", "Tb is calculated as trivalent, with its 4f electrons held in the core, so their moment and levels are left out. Its PAW file is pslibrary's, regenerated with an added f projector that was set by agreement with VASP.", "Tb's filled 4f level can really lie above the anions' bands, and narrow the gap greatly.", "In our tests on oxides of divalent Mn or Ni, the gap in r²SCAN with a U was mostly too narrow, by up to 1.8 eV.", "r²SCAN+U can choose the wrong magnetic order, or give one to a crystal that really has none."], "structure": {"cell": {"a": 6.993, "b": 7.228, "c": 10.315}, "sites": [["Tb", "4c", 0.2403, 0.25, 0.1967], ["Ni", "4a", 0, 0, 0], ["H", "4c", 0.2291, 0.25, 0.925], ["H", "8d", 0.0227, 0.0498, 0.7629], ["S", "4c", 0.1205, 0.25, 0.5541], ["O", "4c", 0.0525, 0.25, 0.4171], ["O", "4c", 0.1264, 0.25, 0.9886], ["O", "4c", 0.4607, 0.25, 0.8535], ["O", "8d", 0.0461, 0.5657, 0.8085], ["O", "8d", 0.237, 0.0815, 0.576]], "relaxed_in": "r²SCAN+U (U = 2.4 eV on Ni)", "starting_structure": "a measured one from the Crystallography Open Database"}, "values": {"sites": {"Tb": {"Vzz_1e21_V_per_m2": null}, "Ni": {"Vzz_1e21_V_per_m2": 5.74, "asymmetry": 0.53, "isotope": "61Ni", "quadrupole_coupling_size_MHz": 22.5, "highest_NQR_line_MHz": 11.8}, "H1": {"Vzz_1e21_V_per_m2": 3.74, "asymmetry": 0.02, "isotope": "2H", "quadrupole_coupling_size_MHz": 0.258, "highest_NQR_line_MHz": 0.195}, "H2": {"Vzz_1e21_V_per_m2": 3.91, "asymmetry": 0.03, "isotope": "2H", "quadrupole_coupling_size_MHz": 0.27, "highest_NQR_line_MHz": 0.204}, "S": {"Vzz_1e21_V_per_m2": -1.02, "asymmetry": 0.37, "isotope": "33S", "quadrupole_coupling_size_MHz": 1.72, "highest_NQR_line_MHz": 0.878}, "O1": {"Vzz_1e21_V_per_m2": 13.9, "asymmetry": 0.3, "Vzz_axis": "towards a neighbouring S", "isotope": "17O", "quadrupole_coupling_size_MHz": 8.62, "highest_NQR_line_MHz": 2.54}, "O2": {"Vzz_1e21_V_per_m2": 9.47, "asymmetry": 0.54, "Vzz_axis": "towards a neighbouring H", "isotope": "17O", "quadrupole_coupling_size_MHz": 5.86, "highest_NQR_line_MHz": 1.67}, "O3": {"Vzz_1e21_V_per_m2": 13.2, "asymmetry": 0.1, "Vzz_axis": "towards a neighbouring S", "isotope": "17O", "quadrupole_coupling_size_MHz": 8.14, "highest_NQR_line_MHz": 2.44}, "O4": {"Vzz_1e21_V_per_m2": 10.3, "asymmetry": 0.24, "Vzz_axis": "towards a neighbouring H", "isotope": "17O", "quadrupole_coupling_size_MHz": 6.37, "highest_NQR_line_MHz": 1.89}, "O5": {"Vzz_1e21_V_per_m2": 14.0, "asymmetry": 0.27, "Vzz_axis": "towards a neighbouring S", "isotope": "17O", "quadrupole_coupling_size_MHz": 8.69, "highest_NQR_line_MHz": 2.57}}}, "ground_state": {"method": "r²SCAN+U", "program": "our DFT code", "energy_above_hull_meV_per_atom": 0, "magnetic_order_without_4f_moments": "antiferromagnetic"}, "notes_on_the_results": {"notes": ["In 10²¹ V/m², Vzz comes out as −30.2 (asymmetry 0.08) at Tb. That isn't given as a value, since the 4f electrons are frozen as a round shell, which leaves out their own gradient.", "By Löwdin's projections, O1's p orbital along the axis of Vzz holds 1.44 electrons, and the two across it 1.79 each on average; O3's p orbital along the axis of Vzz holds 1.45 electrons, and the two across it 1.77 each on average; O5's p orbital along the axis of Vzz holds 1.45 electrons, and the two across it 1.80 each on average. These counts move charge from anions to cations, so they compare only between sites with like neighbours, and to about 0.03 electron. In our tests such counts followed large changes of a gradient, but not always those of about 10%."]}, "run_times": {"this_property": ["Our DFT code, r²SCAN+U single point with electric field gradients (52 atoms, 90 k-points, spin-polarised): 1.8 min on 16 vCPUs (AMD EPYC).", "Our DFT code, r²SCAN+U single point (52 atoms, 90 k-points, spin-polarised): 2.5 min on 16 vCPUs (AMD EPYC).", "Together these used 68 vCPU-minutes."]}}